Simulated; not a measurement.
{"formula": "BaAu4Si2", "space_group": "Cmmm", "property": "Mössbauer parameters", "of": {"nucleus": "197Au"}, "method": {"name": "r²SCAN", "program": "dft", "known_error": "Those of linear gold(I) were 11 to 38% too small, and those of square-planar gold(III) up to 1.9 mm/s off, most of all where the measured one is near zero."}, "notes": ["Spin–orbit coupling is left out, which can move the gradients at and beside Au. In our tests it moved some heavy elements' by next to nothing, and Bi's in Bi₂Se₃ by over half.", "Where the asymmetry is near 1, the signs and Vzz's axis say little.", "The line was fitted to shifts from −1.47 to +2.45 mm/s, so one outside that range may be further off."], "structure": {"cell": {"a": 4.567, "b": 13.489, "c": 4.637}, "sites": [["Ba", "2a", 0, 0, 0], ["Au", "4i", 0, 0.3232, 0], ["Au", "4j", 0, 0.1804, 0.5], ["Si", "4j", 0, 0.4007, 0.5]], "relaxed_in": "r²SCAN", "starting_structure": "a calculated one from the Alexandria database"}, "values": {"sites": {"Au1": {"isomer_shift_mm_per_s": null, "quadrupole_splitting_mm_per_s": -1.61, "Vzz_1e21_V_per_m2": -14.3, "asymmetry": 0.61, "Vzz_axis": "along c"}, "Au2": {"isomer_shift_mm_per_s": null, "quadrupole_splitting_mm_per_s": 1.61, "Vzz_1e21_V_per_m2": 13.5, "asymmetry": 0.9, "Vzz_axis": "along c"}}}, "ground_state": {"method": "r²SCAN", "program": "dft", "energy_above_hull_meV_per_atom": 83, "magnetic_order": "none"}, "notes_on_the_results": {"notes": ["The parameters are for atoms at rest. Velocities are for the γ ray of 77.3 keV. The splitting has the sign of eQVzz, for the ground level's tabulated quadrupole moment Q of +547 mb (Stone, IAEA, INDC(NDS)-0833, 2021). A site's number counts its element's sites in the structure's order.", "At Au1 the isomer shift comes out as +2.71 mm/s.", "At Au2 the isomer shift comes out as +2.46 mm/s.", "By Löwdin's projections in the DFT code, Au1's d orbitals hold 9.68 electrons, and dxy + dx²−y² − (dxz + dyz)/2 − dz² is +0.08, with z along the axis of Vzz; Au2's d orbitals hold 9.65 electrons, and dxy + dx²−y² − (dxz + dyz)/2 − dz² is −0.10, with z along the axis of Vzz. These counts move charge from anions to cations, so they compare only between sites with like neighbours, and to about 0.03 electron. A positive imbalance makes Vzz more positive, but uneven p orbitals, which aren't counted, often outweigh it.", "The isomer shift is against a source in Pt, from the density at the nucleus by a straight line that is fitted to the measured shifts of 12 sites. It misses those by nearly a fifth of their range, so the shift isn't given as a value."]}, "run_times": {"this_property": ["r²SCAN single point with electric field gradients (7 atoms, 2,592 k-points): 1.7 min on 4 vCPUs (Intel Xeon).", "r²SCAN single point with electric field gradients on a coarser k-mesh as a check (7 atoms, 1,344 k-points): 74 s on 4 vCPUs (Intel Xeon).", "r²SCAN single point (7 atoms, 648 k-points): 24 s on 4 vCPUs (AMD EPYC).", "Together these used 13 vCPU-minutes."]}}